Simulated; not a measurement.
{"formula": "Mg13Co", "space_group": "C2/m", "property": "Bader charges", "method": {"name": "r²SCAN, with Bader's analysis of the density", "program": "our DFT code", "known_error": "In our tests on over 100 crystals, our DFT code's and VASP's mean charges of an element differed by 0.01 e in the median, and by about 0.3 e at most, in perchlorates, where our DFT code's match a calculation with all the electrons."}, "notes": ["Sites are numbered by element in the order of the structure's list, and are given only where an element's atoms differ by 0.05 e or more.", "A Bader charge is not an oxidation state: in a salt it's usually smaller, and in an alloy it also counts how the atoms share the space.", "Our own script averages the atoms' charges, and gives any maximum of the density on a bond between two like atoms of a non-metal or metalloid to those atoms.", "Electrons between the atoms, as in an electride, count as an atom's unless the density has a maximum there.", "The remaining notes are on the crystal's structure and ground state.", "r²SCAN puts the magnetic metals Cr, Fe and Co too low in energy beside many of their compounds, so one that has been made can seem unstable, most of all where that element is among its competing phases.", "r²SCAN can give a metal moments that are too large, or that the real one lacks, and can choose the wrong order."], "structure": {"cell": {"a": 12.356, "b": 8.732, "c": 5.615, "beta": 102}, "sites": [["Mg", "2a", 0, 0, 0], ["Mg", "4i", 0.2164, 0, 0.3744], ["Mg", "4i", 0.3874, 0, 0.0842], ["Mg", "8j", 0.0763, 0.2871, 0.3142], ["Mg", "8j", 0.1705, 0.1709, 0.806], ["Co", "2c", 0, 0, 0.5]], "relaxed_in": "r²SCAN", "starting_structure": "a calculated one from the Open Quantum Materials Database"}, "values": {"mean_charges_e": {"Mg": 0.68, "Co": -7.6}, "charges_of_unlike_sites_e": {"Mg1": 1.18, "Mg2": 0.99, "Mg3": -1.29, "Mg4": 1.02, "Mg5": 1.04}, "mean_basin_volumes_Å3": {"Mg": 15.6, "Co": 80.9}, "electrons_outside_the_atoms_per_formula_unit": 1.21}, "ground_state": {"method": "r²SCAN", "program": "our DFT code", "energy_above_hull_meV_per_atom": 51, "magnetic_order": "antiferromagnetic"}, "notes_on_the_results": {"notes": ["The density has maxima away from the nuclei, whose 1.21 electrons per formula unit belong to no atom.", "The basins leave out 4% of the cell, where the density is under 0.001 electrons per bohr³ or belongs to no atom."]}, "run_times": {"this_property": ["Our DFT code, r²SCAN single point with Bader charges (28 atoms, 160 k-points, spin-polarised): 1.9 min on 16 vCPUs (AMD EPYC)."]}}